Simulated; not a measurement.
{"formula": "Zr6FeSi2", "space_group": "P-62m", "property": "optical response and colour of a metal", "method": {"name": "r²SCAN", "program": "dft", "known_error": "In our tests on 21 metals, its reflectance near 633 nm missed the measured one by 4 percentage points in the median, but by 19 to 28 in copper, TiN and AuAl₂, and in an earlier test by 38 in VN."}, "notes": ["The spectrum is that of independent particles, without local fields or spin–orbit coupling. The free electrons' damping isn't calculated, but taken as 0.1 eV. The transitions between bands are smeared by 0.1 eV, and their lifetimes, which would smooth peaks and dips, are left out.", "A reflectance is a flat surface's at normal incidence, and the colour is that of its mirror reflection in daylight. They and ε are means over polarisations. The film is free-standing and has that mean ε, and the sunlight is AM1.5G. The sphere is far smaller than the wavelength, and a value for a range is a mean over photon energy.", "These are the figures of the magnetic order that is given, and can change much with that order. The plasma energy and colour can be far off if the moments are false.", "The lowest plasmon is taken as the first energy at which ε₁ rises through zero with an ε₂ under 2, or under 5 if that zero is sharp. The strongest peak of energy loss can lie far higher. Over 8 eV ε₁ often grazes zero, so the plasmon can be many eV wide, and another zero could have counted. Its energy hasn't been tested against measurement.", "The remaining notes are on the crystal's structure and ground state.", "r²SCAN puts the magnetic metals Cr, Fe and Co too low in energy beside many of their compounds, so one that has been made can seem unstable, most of all where that element is among its competing phases.", "r²SCAN can give a metal moments that are too large, or that the real one lacks, and can choose the wrong order."], "caution": "The crystal's structure or ground state is in some doubt; see the notes after the results.", "structure": {"cell": {"a": 7.453, "c": 3.649}, "sites": [["Zr", "3f", 0.4127, 0, 0], ["Zr", "3g", 0.7495, 0, 0.5], ["Fe", "1a", 0, 0, 0], ["Si", "2d", "1/3", "2/3", 0.5]], "relaxed_in": "r²SCAN", "starting_structure": "a calculated one from the Alexandria database"}, "values": {"unscreened_plasma_energy_of_free_electrons_eV": 2.86, "least_unscreened_plasma_energy_over_polarisations_eV": 2.31, "polarisation_of_plasmon_and_onset": "along c", "lowest_plasmon_eV": 17.02, "interband_onset_eV": null, "reflectance_percent": {"450 nm": 49, "550 nm": 53, "633 nm": 55, "650 nm": 56}, "permittivity_at_633_nm": {"ε1": -0.87, "ε2": 20}, "interband_ε2": {"0.5 eV": 90, "0.75 eV": 62, "1 eV": 34, "1.25 eV": 28, "1.5 eV": 25, "2 eV": 20, "3 eV": 14, "5 eV": 9.9}, "plasmonic_quality_−ε1/ε2_at_633_nm": 0.04, "colour_CIELAB": {"L*": 78, "a*": 0, "b*": 4, "C*": 4}, "sunlight_absorbed_by_an_opaque_piece_percent": 42, "daylight_through_a_10_nm_film_percent": 24, "width_of_hyperbolic_range_eV": 0.0, "absorption_of_a_small_sphere_in_water_um2_per_um3": {"400 to 700 nm": 15, "700 to 1350 nm": 5.2}, "mean_interband_ε2_from_800_to_2500_nm": 44}, "ground_state": {"method": "r²SCAN", "program": "dft", "energy_above_hull_meV_per_atom": 101, "magnetic_order": "ferromagnetic", "kind_of_order_is_decided_in_this_method": false}, "notes_on_the_results": {"notes": ["The free electrons' plasma energy is 2.86 eV (2.3 across c and 3.7 along c). The plasmon is given for light polarised along c, where the crystal conducts best. That polarisation's ε₁ first rises through zero at 1.48 eV, but with an ε₂ of 21 that is too damped to count as a plasmon. The lowest zero that is sharp, or has little loss, is the plasmon at 17.02 eV.", "For light polarised along c, the ε₂ of the transitions between bands is already over 1 at 0.3 eV, the lowest energy that is looked at, so no onset is given. A clear window, in which it stays under 1 just above the plasmon, is looked for only where the plasmon lies under 5 eV.", "The absorption of a small sphere of it in water has no strong, clear peak between 0.5 and 5 eV, but rises to 52 μm² per μm³ by 5 eV. The sphere's plasmon needs ε₁ near −3.5 and a small ε₂.", "From 1.99 eV to 2.56 eV, ε₁ is negative for one polarisation and positive for another, and that is the widest of several such stretches. But to count as hyperbolic it has to be larger in size than ε₂ in both, and no such range is 0.05 eV wide. Within that stretch it comes nearest at 2.16 eV, where ε is 1.5 + 19i across c and −2.7 + 20i along c.", "The remaining notes are on the crystal's structure and ground state.", "The magnetic order is undecided, since the lowest states are too close to rank with confidence."]}, "run_times": {"this_property": ["r²SCAN single point with independent-particle optics (9 atoms, 672 k-points, 137 bands, k·p interpolation between the k-points, spin-polarised): 4.3 min on 4 vCPUs (AMD EPYC)."]}}